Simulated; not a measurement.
{"formula": "Sc2MgZnGa2", "space_group": "P-6m2", "property": "Bader charges", "method": {"name": "r²SCAN, with Bader's analysis of the density", "program": "our DFT code", "known_error": "In our tests on over 100 crystals, our DFT code's and VASP's mean charges of an element differed by 0.01 e in the median, and by about 0.3 e at most, in perchlorates, where our DFT code's match a calculation with all the electrons."}, "notes": ["Sites are numbered by element in the order of the structure's list, and are given only where an element's atoms differ by 0.05 e or more.", "A Bader charge is not an oxidation state: in a salt it's usually smaller, and in an alloy it also counts how the atoms share the space.", "Our own script averages the atoms' charges, and gives any maximum of the density on a bond between two like atoms of a non-metal or metalloid to those atoms.", "Electrons between the atoms, as in an electride, count as an atom's unless the density has a maximum there."], "structure": {"cell": {"a": 4.417, "c": 6.536}, "sites": [["Sc", "2g", 0, 0, 0.2544], ["Mg", "1c", "1/3", "2/3", 0], ["Zn", "1f", "2/3", "1/3", 0.5], ["Ga", "1d", "1/3", "2/3", 0.5], ["Ga", "1e", "2/3", "1/3", 0]], "relaxed_in": "r²SCAN", "starting_structure": "a calculated one from the Open Quantum Materials Database"}, "values": {"mean_charges_e": {"Sc": 1.41, "Mg": 1.44, "Zn": -0.47, "Ga": -1.9}, "charges_of_unlike_sites_e": {"Ga1": -1.27, "Ga2": -2.53}, "mean_basin_volumes_Å3": {"Sc": 12.8, "Mg": 6.6, "Zn": 18.8, "Ga": 29.8}}, "ground_state": {"method": "r²SCAN", "program": "our DFT code", "energy_above_hull_meV_per_atom": 79, "magnetic_order": "none"}, "run_times": {"this_property": ["Our DFT code, r²SCAN single point with Bader charges (6 atoms, 968 k-points): 24 s on 4 vCPUs (AMD EPYC)."]}}